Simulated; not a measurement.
{"formula": "AgRh2F11", "space_group": "I4/mcm", "property": "band gap", "method": {"name": "HSE06, without phonons or spin–orbit coupling", "program": "dft", "known_error": "In our one test on a magnet of a 4d or 5d metal HSE06's gap was about 2 eV wider than the measured one, and in 44 magnetic insulators of 3d metals it missed by 0.7 eV on average."}, "notes": ["The least direct gap is taken within one spin.", "Coordinates of k are in the reciprocal axes of the conventional cell.", "The remaining notes are on the crystal's structure and ground state.", "Without a U, r²SCAN can turn an insulating oxide or halide with moments into a metal.", "r²SCAN can give a metal moments that are too large, or that the real one lacks, and can choose the wrong order."], "caution": "Some of these results are doubtful; see the notes after them.", "structure": {"cell": {"a": 8.869, "c": 10.236}, "sites": [["Ag", "4a", 0, 0, 0.25], ["Rh", "8h", 0.1586, 0.6586, 0], ["F", "4d", 0, 0.5, 0], ["F", "8h", 0.3037, 0.8037, 0], ["F", "32m", 0.0552, 0.2344, 0.3708]], "relaxed_in": "r²SCAN", "starting_structure": "a calculated one from the Alexandria database"}, "values": {"band_gap_eV": 1.08, "gap_type": "indirect", "valence_top_at": "zone-boundary point k = (0.5, 0.5, 0)", "conduction_bottom_at": "Γ", "least_direct_gap_eV": 1.16, "least_direct_gap_at": "zone-boundary point k = (0.5, 0.5, 0)"}, "ground_state": {"method": "r²SCAN", "program": "dft", "energy_above_hull_meV_per_atom": 48, "band_gap_eV": 0.0, "magnetic_order": "ferromagnetic", "kind_of_order_is_decided_in_this_method": false}, "notes_on_the_results": {"notes": ["Both edges belong to the minority spin.", "HSE06's state is the lower of two that were found with the d or f orbitals filled differently, by 41 meV per atom.", "The structure was relaxed as a metal's, since r²SCAN leaves it no gap.", "The remaining notes are on the crystal's structure and ground state.", "The crystal's relaxation began in space group Ibam with 28 atoms in the primitive cell, and ended within 0.03 Å of the higher symmetry of space group I4/mcm.", "The magnetic order is undecided, since the lowest states are too close to rank with confidence.", "The ground state leaves out spin–orbit coupling, which is strong on Rh, and can change or remove the moments, and with them the order and any gap."]}, "run_times": {"this_property": ["HSE06 single point with band energies, 2 runs (28 atoms, 45 k-points, bands at 6 k-points, spin-polarised): 87 s to 2.6 min each on 32 vCPUs (AMD EPYC).", "PBEsol+U single point, 6 runs (28 atoms, 2×2×2 k-mesh, spin-polarised): 11 to 21 s each on 4 vCPUs (AMD EPYC), summing to 93 s.", "PBEsol+U search for the lowest filling of the orbitals (28 atoms, 2×2×2 k-mesh, spin-polarised, light settings): 19 min on 4 vCPUs (AMD EPYC).", "Together these used 3.6 vCPU-hours."]}}